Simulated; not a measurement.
{"formula": "Ge2Te2S", "space_group": "Cmc2_1", "property": "relaxed structure and formation energy", "method": {"name": "r²SCAN+rVV10", "program": "dft", "known_error": "On compounds with a large volume per atom in our tests, it missed measured formation enthalpies by 0.06 eV per atom and volumes by 1.7% on average. Its competing phases and elements may have used one too. Put on one zero, their energies agreed within 0.13 meV per atom in nine of ten, but about one magnetic run in fifty ended in another state."}, "notes": ["A learned potential took the relaxation's first steps, and DFT finished it. No distortion of lower symmetry was looked for, except any that an order of spins or orbitals brings, so the crystal may be unstable against one.", "The values with spin–orbit coupling rest on a further run, with no atom moved. All the others leave it out.", "The hull is built from a list of measured and predicted phases of these elements, in the same method. Most of those were relaxed by a learned potential and then loosely by DFT, which in a few left the potential's cell as it was.", "The states at the Fermi level are averaged over about 0.1 eV.", "A label such as Ge1 counts that element's sites, in the structure's order.", "The formation energy is relative to diamond Ge, trigonal Te and orthorhombic S₈.", "Our list of phases has no other structure of this formula, so none was compared."], "caution": "Some of these results are doubtful; see the notes after them.", "structure": {"cell": {"a": 3.871, "b": 22.882, "c": 5.78}, "sites": [["Ge", "4a", 0, 0.1069, 0], ["Ge", "4a", 0, 0.3098, 0.083], ["Te", "4a", 0, 0.2991, 0.6014], ["Te", "4a", 0, 0.485, 0.4793], ["S", "4a", 0, 0.1199, 0.5978]], "relaxed_in": "r²SCAN+rVV10", "before_relaxation": {"source": "a calculated one from the Alexandria database", "space_group": "Cmc2_1", "cell": {"a": 3.917, "b": 23.395, "c": 5.794}, "sites": [["Ge", "4a", 0, 0.1092, 0], ["Ge", "4a", 0, 0.3106, 0.0803], ["Te", "4a", 0, 0.2972, 0.5906], ["Te", "4a", 0, 0.4836, 0.4868], ["S", "4a", 0, 0.1204, 0.5925]]}}, "values": {"formation_energy_eV_per_atom": -0.059, "energy_above_hull_meV_per_atom": 102, "cohesive_energy_eV_per_atom": 3.3, "band_gap_eV": 0.0, "states_at_fermi_level_per_eV_per_atom": 0.38, "unenhanced_sommerfeld_coefficient_mJ_per_K2_per_mol_of_atoms": 0.9, "density_g_per_cm3": 5.61, "volume_Å3_per_atom": 25.6, "magnetic_order": "none", "formation_energy_with_spin_orbit_eV_per_atom": -0.058, "band_gap_with_spin_orbit_eV": 0.0, "states_at_fermi_level_with_spin_orbit_per_eV_per_atom": 0.41, "dimensions_of_bonding": 3, "is_polar": true, "nearest_neighbours_Å": {"Ge–S": 2.34, "Ge–Te": 2.79}, "neighbours": {"Ge1": "1 S at 2.34 Å and 4 Te (2 at 2.86 and 2 at 2.95 Å) [GeSTe₄ square pyramid]", "Ge2": "2 S at 2.52 Å (100° apart) and 4 Te (1 at 2.79, 1 at 3.01 and 2 at 3.16 Å) [GeS₂Te₄ octahedron, uneven bonds, angles 76 to 100°]", "Te1": "6 Ge at 2.79 to 3.16 Å", "Te2": "2 Ge at 2.86 Å and 2 Te at 2.97 Å", "S": "3 Ge (1 at 2.34 and 2 at 2.52 Å)"}, "shortest_distances_of_other_pairs_Å": {"Ge–Ge": 3.63}, "lowest_mixture_of_other_formulas": [{"formula": "GeTe", "space_group": "R-3m", "share_of_atoms": 0.6, "formation_energy_eV_per_atom": -0.069, "structure_is_from": "Alexandria"}, {"formula": "GeS2", "space_group": "I-42d", "share_of_atoms": 0.3, "formation_energy_eV_per_atom": -0.399, "structure_is_from": "the Materials Project"}, {"formula": "Te", "share_of_atoms": 0.1}], "energy_above_that_mixture_meV_per_atom": 102}, "notes_on_the_results": {"notes": ["In a separate calculation of its elastic constants at 0 K, a strain lowered the structure's energy, so it came out mechanically unstable. These values are for it undistorted.", "No moments survive from a start with parallel spins. The first, coarse run had moments, which died in the relaxation."]}, "run_times": {"relaxation_and_ground_state": ["The learned potential PET-MAD, first guess at the structure, which DFT may not use (10 atoms): 18 s on 4 vCPUs (AMD EPYC).", "r²SCAN+rVV10 single point, 3 runs (10 atoms): from 16 s (120 k-points, light settings) to 28 s (120 k-points, spin-polarised, light settings) on 4 vCPUs, summing to 64 s.", "r²SCAN+rVV10 relaxation, 2 runs (10 atoms, 160 k-points, spin-polarised, 11 steps): 5.9 to 6.5 min each on 4 vCPUs (Intel Xeon).", "r²SCAN+rVV10 relaxation (10 atoms, 400 k-points, 5 steps): 4 s on one H100 GPU.", "r²SCAN+rVV10 single point with band energies (10 atoms, 200 k-points, bands at 186 k-points): 47 s on 4 vCPUs (Intel Xeon 6975P-C).", "r²SCAN+rVV10 single point with density of states (10 atoms, 100 k-points, 800-point k-mesh for the density of states): 23 s on 4 vCPUs (AMD EPYC 9R05).", "r²SCAN+rVV10+SOC single point with density of states (10 atoms, 100 k-points, 800-point k-mesh for the density of states): 5 s on one H100 GPU.", "Together these used 60 vCPU-minutes and 9 s of an H100."]}}